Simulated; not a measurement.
{"formula": "Sc2Zn16Ga", "space_group": "R3m", "property": "orbital make-up of the electronic states", "method": {"name": "r²SCAN, with Löwdin's projections of the states", "program": "our DFT code", "known_error": "In our tests on 61 crystals, our DFT code and VASP agreed within 0.05 eV on a centre and 1 point on a share nine times in ten, but another choice of orbitals often changes a share by 10 to 60% of itself, and typically moves a centre by 0.1 eV, or by 0.3 for an early metal's d and 0.7 for a metal's p."}, "notes": ["Our DFT code projects the states on free atoms' orbitals, made orthogonal by Löwdin's method, and our own script averages over energy, so counts and shares are approximate.", "A shell's centre is the mean energy of the middle 80% of its filled states, over all its element's atoms, and its marks are the means around their 10% and 90% points. Its count includes its share of the bonds, so a formally empty shell has one too.", "In our tests against measurement (in arXiv:1505.05245 and arXiv:2007.11150), r²SCAN put the d states of Zn and Cd 1.6 to 3.2 eV too high.", "Energies are from the Fermi level, and states are counted down to −17 eV. A shell may have gaps between its marks, so its centre is a mean and needn't be a level. Weight in a distant band can pull a mark far out, and the centre too.", "Densities of states are of both spins, and are converged to about 5%, except beside narrow peaks and in dips. Those at the Fermi level are averaged over about 0.1 eV, so beside a steep edge they take in its tail.", "The d shell of Sc is wide enough to take in part of the neighbours' states, so its weight in the filled states and at the Fermi level can be too high."], "caution": "Some of these results are doubtful; see the notes after them.", "values": {"filled_shells": {"Sc 3d": {"electrons_per_atom": 2.4, "centre_eV": -1.73, "lower_mark_eV": -5.8, "upper_mark_eV": -0.3}, "Zn 3d": {"electrons_per_atom": 10.0, "centre_eV": -8.01, "lower_mark_eV": -8.8, "upper_mark_eV": -7.4}, "Ga 4s": {"electrons_per_atom": 1.6, "centre_eV": -6.85, "lower_mark_eV": -10.4, "upper_mark_eV": -2.7}, "Ga 4p": {"electrons_per_atom": 3.6, "centre_eV": -3.77, "lower_mark_eV": -8.7, "upper_mark_eV": -0.9}}, "states_at_the_fermi_level_per_eV_per_atom": 0.19, "mean_states_per_eV_per_atom_in_ranges_from_the_fermi_level": {"−1.5 to 0 eV": 0.29, "−0.3 to 0 eV": 0.2, "0 to 0.3 eV": 0.21, "0 to 1.5 eV": 0.31}, "shares_at_the_fermi_level_percent": {"Sc 3d": 35, "Ga 4p": 5, "Zn 3d": 2, "Ga 4s": 1, "the rest": 57}, "states_at_the_fermi_level_per_eV_per_atom_of_its_element": {"Sc 3d": 0.65, "Zn 3d": 0.005, "Ga 4s": 0.027, "Ga 4p": 0.18}}, "structure": {"cell": {"a": 8.777, "c": 12.814}, "sites": [["Sc", "3a", 0, 0, 0], ["Sc", "3a", 0, 0, 0.3373], ["Zn", "3a", 0, 0, 0.5708], ["Zn", "9b", 0.1623, 0.8377, 0.1559], ["Zn", "9b", 0.1644, 0.8356, 0.5017], ["Zn", "9b", 0.174, 0.826, 0.8476], ["Zn", "18c", 0, 0.3074, 0.6682], ["Ga", "3a", 0, 0, 0.7706]], "relaxed_in": "r²SCAN", "starting_structure": "a calculated one from the Alexandria database"}, "ground_state": {"method": "r²SCAN", "program": "our DFT code", "energy_above_hull_meV_per_atom": 7, "magnetic_order": "none"}, "notes_on_the_results": {"notes": ["Within 1.5 eV of the Fermi level the density of states, per eV and atom and averaged over about 0.1 eV, is highest (0.57) at the upper end of that range. Within 1.5 eV of the Fermi level it is lowest (0.18) at −0.05 eV.", "The rest of the states lies in shells that aren't named, such as most elements' outer s, or in no orbital, as between the atoms. At the Fermi level it is so large that the named shells are a poor description. Most metals' empty p shells aren't projected on, so their neighbours' counts and shares take in part of that weight."]}, "run_times": {"this_property": ["Our DFT code, r²SCAN single point with density of states (19 atoms, 6×6×6 k-mesh, 10×10×10 k-mesh for the density of states): 66 s on 16 vCPUs (AMD EPYC)."]}}